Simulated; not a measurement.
{"formula": "BaZr0.905Ti0.095O3", "space_group": "Pm-3m", "property": "random alloy", "of": {"alloy": "BaZr1-xTixO3", "x": 0.095}, "method": {"name": "r²SCAN on a special quasirandom cell of 105 atoms, at 0 K and without the entropy of mixing; the gap is HSE06's without spin–orbit coupling, self-consistent on one k-point, plus what a dense mesh adds in the end members, and with degenerate band edges averaged", "program": "The DFT code, and icet 4.0 for the arrangement"}, "notes": ["The gap with spin–orbit coupling is HSE06's, less the 0.02 eV that the coupling takes from the end members' gaps in r²SCAN, in proportion.", "In our tests two codes' mixing energies differed by up to 1.3 meV per atom, which here would be 0.08 eV in the interaction parameter.", "The cell holds only 2 Ti atoms, so it is a rough stand-in for a random alloy, above all for the bowing.", "The distances are means over each shared site's 6 nearest atoms."], "caution": "Some of these results are doubtful; see the notes after them.", "structure": {"cell": {"a": 4.185}, "sites": [["Ba", "1a", 0, 0, 0], [{"Zr": 0.905, "Ti": 0.095}, "1b", 0.5, 0.5, 0.5], ["O", "3c", 0, 0.5, 0.5]], "relaxed_in": "r²SCAN", "starting_structure": "one between the relaxed BaZrO3 and BaTiO3, both begun in the structure of BaZrO3, which is a measured one from the Crystallography Open Database"}, "values": {"band_gap_eV": 4.38, "band_gap_with_spin_orbit_eV": 4.36, "gap_type": "indirect", "valence_top_at": "R", "conduction_bottom_at": "Γ", "least_direct_gap_eV": 4.64, "bowing_at_this_x_eV": 2.03, "end_members_gaps_in_this_structure_eV": {"BaZrO3": 4.69, "BaTiO3": 3.22}, "mixing_energy_meV_per_atom": 2.2, "interaction_parameter_eV_per_shared_site": 0.127, "formation_energy_eV_per_atom": -3.575, "density_g_per_cm3": 6.17, "volume_Å3_per_atom": 14.66, "volume_above_vegards_law_percent": 0.0, "mean_nearest_neighbour_distances_Å": {"Zr–O": 2.1, "Ti–O": 2.01}}, "ground_state": {"method": "r²SCAN", "program": "dft", "energy_above_hull_meV_per_atom": 2}, "notes_on_the_results": {"notes": ["By a learned potential, BaTiO3 would distort in this structure and gain 8 meV per atom. Its energy and volume leave that out, while the alloy's cell was free to distort, so the mixing energy may be too low, and the departure from Vegard's law may be the distortion's.", "The structure is the supercell's average, in BaZrO3's symmetry, and the atoms lie up to 0.09 Å from its sites. A learned potential took the relaxation's first steps, and DFT finished it.", "The formation energy is relative to bcc Ba, ω-Zr (lower in r²SCAN than its usual form), ω-Ti (lower in r²SCAN than its usual form) and O₂ molecules."], "on_the_method": {"known_error": "In our tests on 35 oxides of early transition metals to which it gave over 4 eV, HSE06's gap was always wider than the measured one, mostly an edge of absorption, by 1.0 eV on average."}}, "run_times": {"this_property": ["r²SCAN single point, 6 runs (5 atoms): from 3 s (500 k-points) to 8 s (168 k-points) on 4 vCPUs (AMD EPYC), summing to 35 s.", "r²SCAN relaxation, 2 runs (5 atoms, 128 k-points, 4 steps): 3 to 7 s each on 4 vCPUs (AMD EPYC).", "r²SCAN relaxation (105 atoms, 2×2×2 k-mesh, 5 steps): 91 s on 16 vCPUs (AMD EPYC).", "r²SCAN single point with band energies, 6 runs (5 atoms): from 2 s (128 k-points, bands at 4 k-points) to 9 s (128 k-points, bands at 49 k-points) on 4 vCPUs, summing to 35 s.", "r²SCAN single point with band energies (105 atoms, 1 k-point, bands at 2 k-points): 26 s on 16 vCPUs (AMD EPYC).", "The learned potential PET-MAD, first guess at the structure, which DFT may not use (5 atoms): 8 s on 4 vCPUs (AMD EPYC).", "The learned potential PET-MAD, relaxations of the shaken end members, with the choice of their supercell (105 atoms): 6.5 min on 4 vCPUs (AMD EPYC).", "HSE06 single point with band energies, 4 runs (5 atoms, bands at 2 k-points): from 7 s (5×5×5 k-mesh) to 12 s (21 k-points) on 16 vCPUs (AMD EPYC), summing to 35 s.", "icet and the learned potential PET-MAD, search for a special quasirandom structure, and its relaxation to start DFT from (105 atoms): 39 s on 4 vCPUs (AMD EPYC).", "r²SCAN+SOC single point with band energies, 2 runs (5 atoms, 21 k-points, bands at 2 k-points): 6 to 9 s each on 4 vCPUs (AMD EPYC).", "HSE06 single point with unfolded bands (105 atoms, 1 k-point, bands at 2 k-points): 16 min on 16 vCPUs (AMD EPYC).", "Together these used 5.6 vCPU-hours.", "Its runs, timed or not, include those on its pure end members."]}}